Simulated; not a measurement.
{"formula": "Mg3Ni2Rh", "space_group": "P-3m1", "property": "optical response and colour of a metal", "method": {"name": "r²SCAN", "program": "dft", "known_error": "In our tests on 21 metals, its reflectance near 633 nm missed the measured one by 4 percentage points in the median, but by 19 to 28 in copper, TiN and AuAl₂, and in an earlier test by 38 in VN."}, "notes": ["The spectrum is that of independent particles, without local fields or spin–orbit coupling. The free electrons' damping isn't calculated, but taken as 0.1 eV. The transitions between bands are smeared by 0.1 eV, and their lifetimes, which would smooth peaks and dips, are left out.", "A reflectance is a flat surface's at normal incidence, and the colour is that of its mirror reflection in daylight. They and ε are means over polarisations. The film is free-standing and has that mean ε, and the sunlight is AM1.5G. The sphere is far smaller than the wavelength, and a value for a range is a mean over photon energy.", "The lowest plasmon is taken as the first energy at which ε₁ rises through zero with an ε₂ under 2, or under 5 if that zero is sharp. The strongest peak of energy loss can lie far higher. Over 8 eV ε₁ often grazes zero, so the plasmon can be many eV wide, and another zero could have counted. Its energy hasn't been tested against measurement."], "structure": {"cell": {"a": 4.296, "c": 10.513}, "sites": [["Mg", "2c", 0, 0, 0.2485], ["Mg", "2d", "1/3", "2/3", 0.082], ["Mg", "2d", "1/3", "2/3", 0.5834], ["Ni", "1a", 0, 0, 0], ["Ni", "1b", 0, 0, 0.5], ["Ni", "2d", "1/3", "2/3", 0.8357], ["Rh", "2d", "1/3", "2/3", 0.3317]], "relaxed_in": "r²SCAN", "starting_structure": "a calculated one from the Alexandria database"}, "values": {"unscreened_plasma_energy_of_free_electrons_eV": 4.79, "least_unscreened_plasma_energy_over_polarisations_eV": 4.68, "polarisation_of_plasmon_and_onset": "none, as they are those of the mean ε", "lowest_plasmon_eV": 14.86, "interband_onset_eV": null, "reflectance_percent": {"450 nm": 48, "550 nm": 57, "633 nm": 67, "650 nm": 68}, "permittivity_at_633_nm": {"ε1": -11, "ε2": 14}, "interband_ε2": {"0.5 eV": 48, "0.75 eV": 53, "1 eV": 41, "1.25 eV": 31, "1.5 eV": 24, "2 eV": 12, "3 eV": 8.0, "5 eV": 4.0}, "plasmonic_quality_−ε1/ε2_at_633_nm": 0.8, "colour_CIELAB": {"L*": 81, "a*": 3, "b*": 10, "C*": 11}, "sunlight_absorbed_by_an_opaque_piece_percent": 36, "daylight_through_a_10_nm_film_percent": 35, "width_of_hyperbolic_range_eV": 0.0, "absorption_of_a_small_sphere_in_water_um2_per_um3": {"400 to 700 nm": 25, "700 to 1350 nm": 4.5}, "mean_interband_ε2_from_800_to_2500_nm": 40}, "ground_state": {"method": "r²SCAN", "program": "dft", "energy_above_hull_meV_per_atom": 48, "magnetic_order": "none"}, "notes_on_the_results": {"notes": ["The free electrons' plasma energy is 4.79 eV (4.9 across c and 4.7 along c). The mean ε₁ first rises through zero at 3.28 eV, but with an ε₂ of 8.4 that is too damped to count as a plasmon. The lowest zero that is sharp, or has little loss, is the plasmon at 14.86 eV.", "Up to 8 eV, the mean ε₂ of the transitions between bands has local peaks of 54 at 0.7 eV and 17 at 3.9 eV. It is already over 1 at 0.3 eV, the lowest energy that is looked at, so no onset is given. A clear window, in which it stays under 1 just above the plasmon, is looked for only where the plasmon lies under 5 eV.", "Between 0.5 and 5 eV, a small sphere of it in water absorbs with its most prominent peak at 2.91 eV, where its cross-section for each volume is 37 μm² per μm³ and ε is −2.0 + 8.1i for the polarisation that absorbs most. By 5 eV that cross-section has risen further, to 134. The sphere's plasmon needs ε₁ near −3.5 and a small ε₂.", "From 3.25 eV to 3.40 eV, ε₁ is negative for one polarisation and positive for another, and that is the widest of several such stretches. But to count as hyperbolic it has to be larger in size than ε₂ in both, and no such range is 0.05 eV wide. Within that stretch it comes nearest at 3.31 eV, where ε is 0.26 + 8.5i across c and −0.23 + 8.4i along c."]}, "run_times": {"this_property": ["r²SCAN single point with independent-particle optics (12 atoms, 400 k-points, 168 bands, k·p interpolation between the k-points): 2.5 min on 4 vCPUs (AMD EPYC)."]}}